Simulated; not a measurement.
{"formula": "CrRhIr2", "space_group": "Ama2", "property": "Bader charges", "method": {"name": "r²SCAN, with Bader's analysis of the density", "program": "our DFT code", "known_error": "In our tests on over 100 crystals, our DFT code's and VASP's mean charges of an element differed by 0.01 e in the median, and by about 0.3 e at most, in perchlorates, where our DFT code's match a calculation with all the electrons."}, "notes": ["A Bader charge is not an oxidation state: in a salt it's usually smaller, and in an alloy it also counts how the atoms share the space.", "Our own script averages the atoms' charges, and gives any maximum of the density on a bond between two like atoms of a non-metal or metalloid to those atoms.", "Electrons between the atoms, as in an electride, count as an atom's unless the density has a maximum there.", "The values leave out spin–orbit coupling.", "The remaining notes are on the crystal's structure and ground state.", "r²SCAN puts the magnetic metals Cr, Fe and Co too low in energy beside many of their compounds, so one that has been made can seem unstable, most of all where that element is among its competing phases.", "A non-collinear magnetic order, of which none was calculated, may be lower.", "r²SCAN can give a metal moments that are too large, or that the real one lacks, and can choose the wrong order."], "caution": "The crystal's structure or ground state is in some doubt; see the notes after the results.", "values": {"mean_charges_e": {"Cr": 1.09, "Rh": -0.2, "Ir": -0.45}, "mean_basin_volumes_Å3": {"Cr": 8.9, "Rh": 14.0, "Ir": 15.8}}, "structure": {"cell": {"a": 4.305, "b": 9.38, "c": 5.403}, "sites": [["Cr", "4b", 0.25, 0.1675, 0], ["Rh", "4b", 0.25, 0.4164, 0.2524], ["Ir", "4b", 0.25, 0.1685, 0.5008], ["Ir", "4b", 0.25, 0.4156, 0.7469]], "relaxed_in": "r²SCAN", "starting_structure": "a calculated one from the Open Quantum Materials Database"}, "ground_state": {"method": "r²SCAN", "program": "our DFT code", "energy_above_hull_meV_per_atom": 34, "magnetic_order": "antiferromagnetic", "kind_of_order_is_decided_in_this_method": false}, "notes_on_the_results": {"notes": ["The remaining notes are on the crystal's structure and ground state.", "The magnetic order is undecided, since the lowest states are too close to rank with confidence.", "In its magnetic order, a distortion shifts atoms by up to 0.02 Å, which is averaged out in the structure that is given."]}, "run_times": {"this_property": ["Our DFT code, r²SCAN single point with Bader charges (16 atoms, 432 k-points, spin-polarised): 1.9 min on 16 vCPUs (AMD EPYC)."]}}